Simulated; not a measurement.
{"property": "hyperfine couplings of a paramagnetic defect, as ESR and ENDOR would see them", "host": "monoclinic HfO₂", "formula": "HfO2", "defect": "Co on a site of Hf", "symbol": "Co_Hf", "charge": 0, "spin_S": "5/2", "method": "Every coupling is calculated by DFT, and not measured, in the plane-wave PAW program VASP 6.6.1 (a patched build), with the tensors as in Szász, Hornos, Marsman and Gali (Phys. Rev. B 88, 075202). Each is under its method's name: the screened hybrid HSE06; DD-PBE0, an unscreened hybrid with a share of 1/ε∞ = 0.22 of exact exchange (with ε∞ from r²SCAN in our DFT code); the meta-GGA r²SCAN; or the GGA PBEsol. With less exact exchange a trapped carrier tends to spread further. The cell has 144 sites, on r²SCAN's lattice from our DFT code, with the Γ point alone, a cutoff of 400 eV and the PAW files Co_pv, Hf_sv and O. The starting structure and the spin came from an earlier search over sites, shapes and spins, in r²SCAN and HSE06 in our DFT code. HSE06 relaxed it at that spin, aiming at forces under 0.05 eV/Å. Each method was then made self-consistent at that one structure and spin, from HSE06's orbitals. The contact term includes VASP's perturbative term for the core's polarisation at Co and O, which VASP finds with a GGA's potential in every method. It leaves out the frozen core's polarisation at Hf. No quadrupole coupling is given for Hf, as the field gradient there depends too much on the PAW file or on spin–orbit coupling. No zero-field splitting is given, since this method can't give one for spins on heavier atoms or on separate anions. The calculation is scalar-relativistic, with no spin–orbit coupling, and so has no g shift and no orbital term. It has no vibrations either. Nuclear spins, moments and abundances are from EasySpin's table, after Stone (IAEA INDC(NDS)-0658 and 0650).", "lab_check": "For transition-metal guests' own nuclei, the method missed its check against 28 measured couplings: HSE06's median error in a coupling's size was 39%, with 8 within 30%. DD-PBE0's was 39%, r²SCAN's 51% and PBEsol's 48%. Even the 16 d³ and d⁵ ions of V to Fe, which have little orbital moment, were all too small in size in HSE06, by 30 to 57%. The 5 d⁷ and d⁸ ions of Co, Ni and Cu, whose orbital term is left out, were all too large, by 15 to 216%. For nuclei other than transition-metal guests' own, the method passed its check against 73 measured couplings of 45 centres: HSE06's median error in a coupling's size was 7%, with 65 within 30%. DD-PBE0's was 7%, r²SCAN's 10% and PBEsol's 19%. HSE06's median error in 16 measured quadrupole couplings' sizes was 8%, and 58 of 71 centres had the point group of their source's model. Signs weren't checked, and many of the measured values were read from abstracts or from others' tables. Another 8 measured centres have no finished calculation.", "known_error": "In tests in HSE06 on a few centres, the largest coupling of the atom with the most spin changed by up to 7% in a cell twice as large (5 centres, in SiC, AlN, Si₃N₄ and HfO₂), by up to 3% with a higher cutoff and finer grids (9 centres), and by under 1% when relaxed further (10). In the first two of those tests, weaker couplings changed by up to 11% and 6%. All of those were at the Γ point. For five more centres in smaller cells of InGaZnO₄, In₂O₃ and ZnO, three of them at a mean-value point, the higher cutoff and finer grids changed none by over 4%. In narrower gaps the spin reaches further, and the errors are larger: for Se⁺ in Si, in PBEsol, 512 sites on a mesh changed the nearest Si's coupling by about 20%, and a weaker one by over a factor of two. Each PAW file was tested on a few small radicals or free ions, against all-electron X2C in PySCF in the same functional, with the coupling's operator by our own code. Each isotope below has VASP's error in a for the worst test with s-like spin, and for the worst with pure p or d spin, whose a comes from polarisation alone, where there was such a test. Those errors are percentages of the all-electron HSE06 value, and a positive one lies on the side away from zero. With p or d spin, much of r²SCAN's and PBEsol's difference from HSE06 in a is this error in the core's treatment, so b and the atoms' spins compare the functionals more fairly. The field gradients weren't tested in that way. Quadrupole couplings of B, Zn, Ga, Ge and In may be somewhat off. Searching 47 defects again, with three times the random moves, found a state that was over 0.1 eV lower at 5 of their 154 stable charges (3%), all in oxides.", "definitions": "Couplings are for H = S·A·I, with the state's whole spin S, and include the sign of the isotope's magnetic moment. The isotropic part a is the contact term. The axial part b is half of the dipolar principal value of largest size, so an axial tensor has a + 2b along its axis and a − b across it. At g = 2, 28.0 MHz splits a line by 1 mT. Vzz is the electric field gradient's principal value of largest size, and η is |Vxx − Vyy|/|Vzz|. In the methods other than HSE06, b and Vzz are from the principal values whose axes lie nearest to HSE06's. An atom's spin is the net spin, in electrons, of all the space that is nearer to it than to any other atom, so a vacancy's is shared among its neighbours. The parts by angular momentum are those within its PAW sphere, which misses much of a diffuse orbital and can take in some of a neighbour's. Places are in Å from the defect's middle. They and the axes are in the Cartesian frame of the primitive cell below. A small v is a vacancy.", "notes": ["The search met a lower state, at this charge or another, in which the host had rearranged further or another defect had formed. That state wasn't taken as a start.", "Another state, with S = 1/2, was relaxed too, and in HSE06 lies 0.21 eV above this one.", "Spin lies in the d shell of Co. Except in high-spin d⁵ and octahedral d³, the missing orbital term can change its couplings by up to a factor of three, or even their sign."], "structure_in_HSE06": {"in_words": "One Co lies on a 7-fold site of Hf, with 6 O at 1.85 to 2.14 Å.", "atoms_as_element_x_y_z_spin": ["Co 0.00 0.00 0.00 3.20", "O 1.63 -0.87 0.09 0.31", "O 0.75 0.88 1.71 0.13", "O -1.13 -1.39 1.01 0.09", "O -1.54 1.24 0.73 0.11", "O 1.11 1.57 -0.92 0.92", "O -0.71 -1.23 -1.60 0.08", "O -1.25 1.37 -1.99 0.02"]}, "spin_on_all_atoms_by_element": {"HSE06": {"Co": 3.2, "Hf": -0.01, "O": 1.8}, "DD-PBE0": {"Co": 3.18, "Hf": 0.0, "O": 1.82}, "r²SCAN": {"Co": 3.11, "Hf": 0.0, "O": 1.89}, "PBEsol": {"Co": 3.04, "Hf": 0.03, "O": 1.93}}, "isotopes": {"⁵⁹Co": {"I": "7/2", "γ/2π_MHz/T": 10.077, "Q_barn": 0.42, "natural_abundance_percent": 100.0, "tests_on_radicals": {"with pure d spin": {"all_electron_a_in_HSE06_MHz": -307, "VASP's_error_percent": {"HSE06": 6, "r²SCAN": 34, "PBEsol": 7}}}}, "¹⁷O": {"I": "5/2", "γ/2π_MHz/T": -5.774, "Q_barn": -0.0256, "natural_abundance_percent": 0.038, "tests_on_radicals": {"with s-like spin": {"all_electron_a_in_HSE06_MHz": -275, "VASP's_error_percent": {"HSE06": 3, "r²SCAN": 15, "PBEsol": 6}}, "with pure p spin": {"all_electron_a_in_HSE06_MHz": -58.8, "VASP's_error_percent": {"HSE06": 5, "r²SCAN": 69, "PBEsol": 19}}, "VASP's_error_in_b_in_HSE06_percent": 2}}, "¹⁷⁷Hf": {"I": "7/2", "γ/2π_MHz/T": 1.728, "Q_barn": 3.37, "natural_abundance_percent": 18.6, "tests_on_radicals": {"with pure d spin": "none", "with s-like spin": {"all_electron_a_in_HSE06_MHz": 511, "VASP's_error_percent": {"HSE06": 10, "r²SCAN": 10, "PBEsol": 12}}, "VASP's_error_in_b_in_HSE06_percent": -7}}}, "about_the_shells": "No symmetry was imposed on the runs. The approximate point group has those of the crystal's operations that keep the nearby atoms within 0.07 Å (0.2 Å in a flexible network, if its bonds match), and the main spins and their couplings within 15%, in HSE06 or on a mesh if one was run. Spins and tensors are averaged over it, since the supercell and its k-point often have less symmetry than the defect. Where they split like nuclei by more than that, the group found is too low. A shell is the nuclei of one element that lie about as far from the defect's middle and whose principal values match within about 5% of the largest, by symmetry or by chance. Its values are their mean, and its place, neighbours and axis are those of one of them. Only the defect's own atoms, those with the most spin and the most strongly coupled are given, and none that lies nearly as close to the defect's image in the next cell. The values are for one frozen structure, whose spin can be gathered on fewer atoms than ESR finds. A real centre that hops or tunnels between like distortions shows their average, and one on another of the host's sites may differ.", "approximate_point_group": "C1", "shells": [{"nucleus": "⁵⁹Co", "count": 1, "role": "the defect's own and the one with the most spin in HSE06", "place_Å": "0.00 0.00 0.00", "neighbours": "6 O at 1.85 to 2.14 Å", "spin_on_each_atom": {"HSE06": 3.203, "DD-PBE0": 3.179, "r²SCAN": 3.109, "PBEsol": 3.044}, "spin_in_its_sphere_in_HSE06": {"s": 0.001, "p": 0.008, "d": 3.161}, "isotropic_a_MHz": {"HSE06": -134, "DD-PBE0": -132, "r²SCAN": -116, "PBEsol": -108}, "core's_part_of_a_in_HSE06_MHz": -167, "axial_b_MHz": {"HSE06": 36.0, "DD-PBE0": 35.5, "r²SCAN": 27.8, "PBEsol": 14.4}, "principal_values_in_HSE06_MHz": [-182, -159, -62.5], "axis_of_b_in_HSE06": "0.87 -0.50 0.01", "quadrupole_coupling_eQVzz/h_MHz": {"HSE06": 166, "DD-PBE0": 163, "r²SCAN": 121, "PBEsol": 54.5}, "η_in_HSE06": 0.25}, {"nucleus": "¹⁷O", "count": 1, "place_Å": "1.11 1.57 -0.92", "from_the_nearest_atom_with_the_most_spin_Å": 2.13, "neighbours": "1 Co at 2.13 Å and 2 Hf at 2.22 to 2.25 Å", "spin_on_each_atom": {"HSE06": 0.917, "DD-PBE0": 0.904, "r²SCAN": 0.799, "PBEsol": 0.59}, "spin_in_its_sphere_in_HSE06": {"s": 0.017, "p": 0.732}, "isotropic_a_MHz": {"HSE06": -18.3, "DD-PBE0": -17.9, "r²SCAN": -27.6, "PBEsol": -13.6}, "core's_part_of_a_in_HSE06_MHz": 23.2, "axial_b_MHz": {"HSE06": -24.0, "DD-PBE0": -23.7, "r²SCAN": -20.1, "PBEsol": -10.7}, "principal_values_in_HSE06_MHz": [-66.4, 9.77, 1.74], "axis_of_b_in_HSE06": "-0.52 0.67 0.53", "quadrupole_coupling_eQVzz/h_MHz": {"HSE06": -14.1, "DD-PBE0": -13.9, "r²SCAN": -11.3, "PBEsol": -4.93}, "η_in_HSE06": 0.23}, {"nucleus": "¹⁷O", "count": 1, "place_Å": "1.63 -0.87 0.09", "from_the_nearest_atom_with_the_most_spin_Å": 1.85, "neighbours": "1 Co at 1.85 Å and 2 Hf at 2.09 to 2.16 Å", "spin_on_each_atom": {"HSE06": 0.313, "DD-PBE0": 0.323, "r²SCAN": 0.36, "PBEsol": 0.393}, "spin_in_its_sphere_in_HSE06": {"s": 0.012, "p": 0.262}, "isotropic_a_MHz": {"HSE06": -17.9, "DD-PBE0": -17.5, "r²SCAN": -21.0, "PBEsol": -15.5}, "core's_part_of_a_in_HSE06_MHz": 8.66, "axial_b_MHz": {"HSE06": 3.66, "DD-PBE0": 3.73, "r²SCAN": 3.88, "PBEsol": 3.43}, "principal_values_in_HSE06_MHz": [-22.4, -20.6, -10.6], "axis_of_b_in_HSE06": "0.24 0.47 0.85", "quadrupole_coupling_eQVzz/h_MHz": {"HSE06": -1.98, "DD-PBE0": -1.85, "r²SCAN": -1.59, "PBEsol": -1.39}, "η_in_HSE06": 0.77}, {"nucleus": "¹⁷O", "count": 1, "place_Å": "0.75 0.88 1.71", "from_the_nearest_atom_with_the_most_spin_Å": 2.06, "neighbours": "2 Hf at 2.01 to 2.02 Å and 1 Co at 2.06 Å", "spin_on_each_atom": {"HSE06": 0.126, "DD-PBE0": 0.129, "r²SCAN": 0.136, "PBEsol": 0.166}, "spin_in_its_sphere_in_HSE06": {"s": 0.007, "p": 0.111}, "isotropic_a_MHz": {"HSE06": -10.9, "DD-PBE0": -10.7, "r²SCAN": -11.8, "PBEsol": -10.0}, "core's_part_of_a_in_HSE06_MHz": 3.63, "axial_b_MHz": {"HSE06": -4.34, "DD-PBE0": -4.37, "r²SCAN": -4.82, "PBEsol": -5.32}, "principal_values_in_HSE06_MHz": [-19.6, -7.0, -6.16], "axis_of_b_in_HSE06": "0.33 0.38 0.86", "quadrupole_coupling_eQVzz/h_MHz": {"HSE06": -1.66, "DD-PBE0": -1.68, "r²SCAN": -1.87, "PBEsol": -2.42}, "η_in_HSE06": 0.66}, {"nucleus": "¹⁷O", "count": 1, "place_Å": "-1.13 -1.39 1.01", "from_the_nearest_atom_with_the_most_spin_Å": 2.06, "neighbours": "1 Co at 2.06 Å and 3 Hf at 2.12 to 2.22 Å", "spin_on_each_atom": {"HSE06": 0.085, "DD-PBE0": 0.087, "r²SCAN": 0.098, "PBEsol": 0.12}, "spin_in_its_sphere_in_HSE06": {"s": 0.007, "p": 0.072}, "isotropic_a_MHz": {"HSE06": -10.8, "DD-PBE0": -10.7, "r²SCAN": -11.7, "PBEsol": -9.94}, "core's_part_of_a_in_HSE06_MHz": 2.3, "axial_b_MHz": {"HSE06": -2.97, "DD-PBE0": -2.99, "r²SCAN": -3.0, "PBEsol": -2.94}, "principal_values_in_HSE06_MHz": [-16.7, -8.39, -7.18], "axis_of_b_in_HSE06": "0.55 0.70 -0.46", "quadrupole_coupling_eQVzz/h_MHz": {"HSE06": -1.84, "DD-PBE0": -1.86, "r²SCAN": -1.86, "PBEsol": -1.92}, "η_in_HSE06": 0.48}, {"nucleus": "¹⁷O", "count": 1, "place_Å": "-1.54 1.24 0.73", "from_the_nearest_atom_with_the_most_spin_Å": 2.11, "neighbours": "1 Co at 2.11 Å and 3 Hf at 2.14 to 2.26 Å", "spin_on_each_atom": {"HSE06": 0.109, "DD-PBE0": 0.112, "r²SCAN": 0.127, "PBEsol": 0.146}, "spin_in_its_sphere_in_HSE06": {"s": 0.006, "p": 0.092}, "isotropic_a_MHz": {"HSE06": -8.68, "DD-PBE0": -8.6, "r²SCAN": -10.3, "PBEsol": -8.48}, "core's_part_of_a_in_HSE06_MHz": 3.0, "axial_b_MHz": {"HSE06": -3.27, "DD-PBE0": -3.31, "r²SCAN": -3.59, "PBEsol": -3.87}, "principal_values_in_HSE06_MHz": [-15.2, -5.89, -4.93], "axis_of_b_in_HSE06": "0.79 -0.53 -0.30", "quadrupole_coupling_eQVzz/h_MHz": {"HSE06": -1.54, "DD-PBE0": -1.57, "r²SCAN": -1.72, "PBEsol": -1.91}, "η_in_HSE06": 0.45}, {"nucleus": "¹⁷O", "count": 1, "place_Å": "-0.71 -1.23 -1.60", "from_the_nearest_atom_with_the_most_spin_Å": 2.14, "neighbours": "3 Hf at 2.13 to 2.25 Å and 1 Co at 2.14 Å", "spin_on_each_atom": {"HSE06": 0.076, "DD-PBE0": 0.078, "r²SCAN": 0.093, "PBEsol": 0.122}, "spin_in_its_sphere_in_HSE06": {"s": 0.005, "p": 0.065}, "isotropic_a_MHz": {"HSE06": -8.51, "DD-PBE0": -8.48, "r²SCAN": -9.78, "PBEsol": -8.5}, "core's_part_of_a_in_HSE06_MHz": 2.1, "axial_b_MHz": {"HSE06": -2.51, "DD-PBE0": -2.53, "r²SCAN": -2.71, "PBEsol": -2.86}, "principal_values_in_HSE06_MHz": [-13.5, -6.75, -5.27], "axis_of_b_in_HSE06": "0.45 0.57 0.69", "quadrupole_coupling_eQVzz/h_MHz": {"HSE06": -1.46, "DD-PBE0": -1.46, "r²SCAN": -1.46, "PBEsol": -1.62}, "η_in_HSE06": 0.68}, {"nucleus": "¹⁷⁷Hf", "count": 1, "place_Å": "2.85 -2.40 -0.66", "from_the_nearest_atom_with_the_most_spin_Å": 3.78, "neighbours": "7 O at 2.04 to 2.24 Å", "spin_on_each_atom": {"HSE06": 0.009, "DD-PBE0": 0.009, "r²SCAN": 0.009, "PBEsol": 0.011}, "spin_in_its_sphere_in_HSE06": {"s": 0.001, "p": 0.001, "d": 0.006}, "isotropic_a_MHz": {"HSE06": 4.73, "DD-PBE0": 4.86, "r²SCAN": 5.08, "PBEsol": 5.75}, "axial_b_MHz": {"HSE06": 0.5, "DD-PBE0": 0.51, "r²SCAN": 0.55, "PBEsol": 0.65}, "principal_values_in_HSE06_MHz": [5.73, 4.27, 4.19], "axis_of_b_in_HSE06": "-0.62 0.70 0.36"}], "agreement_between_methods": {"about": "Each is against HSE06. The overlap is 1 − Σ|s − s′|/Σ(|s| + |s′|) over all atoms, and is 1 where their spins are the same. The counts and the mean are over the shells above that have a principal value of 5 MHz or more in HSE06, and the mean is of the changes' sizes, in the principal value whose axis lies nearest to that of HSE06's largest. DD-PBE0 has nearly HSE06's share of exact exchange in this host, so their agreement is little test.", "DD-PBE0": {"overlap_of_the_atoms'_spins": 0.99, "shells_with_the_same_sign_of_a": "8 of 8", "same_strongest_shell": true, "mean_change_in_the_largest_principal_value_percent": 1}, "r²SCAN": {"overlap_of_the_atoms'_spins": 0.96, "shells_with_the_same_sign_of_a": "8 of 8", "same_strongest_shell": true, "mean_change_in_the_largest_principal_value_percent": 10}, "PBEsol": {"overlap_of_the_atoms'_spins": 0.9, "shells_with_the_same_sign_of_a": "8 of 8", "same_strongest_shell": true, "mean_change_in_the_largest_principal_value_percent": 18}}, "host_crystal": {"space_group": "P2_1/c", "primitive_cell_Å": ["5.1136 0.0000 -0.0068", "0.0000 5.1816 0.0000", "-0.8647 0.0000 5.2237"], "supercell_matrix": [[-1, 2, -1], [1, 2, 1], [2, -1, -1]], "nearest_image_Å": 12.4}, "run_times": ["a rough start in PBEsol or PBEsol+U, an HSE06 relaxation, and the couplings in HSE06 and then in the three other methods, in VASP (144 atoms): 8,955 s on 16 vCPUs (AMD EPYC).", "a rough start in PBEsol or PBEsol+U and an HSE06 relaxation of the other state, in VASP (144 atoms): 14,538 s on 16 vCPUs (AMD EPYC)."]}